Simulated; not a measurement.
{"formula": "Au4InGa2", "space_group": "R-3m", "property": "electric field gradients and quadrupole couplings", "method": {"name": "r²SCAN", "program": "dft", "known_error": "These runs use's own PAW data, which differ from the ground state's."}, "notes": ["The gradients are for atoms at rest. Vzz is the tensor's principal value of largest size. A coupling is the size of eQVzz/h, for the isotope's tabulated quadrupole moment Q (Stone, IAEA, INDC(NDS)-0833, 2021). A site's number counts its element's sites in the structure's order.", "Spin–orbit coupling is left out, which can move the gradients at and beside Au and In. In our tests it moved some heavy elements' by next to nothing, and Bi's in Bi₂Se₃ by over half."], "caution": "Some of these results are doubtful; see the notes after them.", "structure": {"cell": {"a": 4.247, "c": 27.454}, "sites": [["Au", "6c", 0, 0, 0.1056], ["Au", "6c", 0, 0, 0.3863], ["In", "3a", 0, 0, 0], ["Ga", "6c", 0, 0, 0.2015]], "relaxed_in": "r²SCAN", "starting_structure": "a calculated one from the Alexandria database"}, "values": {"sites": {"Au1": {"Vzz_1e21_V_per_m2": -0.89, "asymmetry": 0.0, "Vzz_axis": "along c (towards a neighbouring Ga)", "isotope": "197Au", "quadrupole_coupling_size_MHz": 11.8, "highest_NQR_line_MHz": 5.91}, "Au2": {"Vzz_1e21_V_per_m2": 4.83, "asymmetry": 0.0, "Vzz_axis": "along c", "isotope": "197Au", "quadrupole_coupling_size_MHz": 63.9, "highest_NQR_line_MHz": 32.0}, "In": {"Vzz_1e21_V_per_m2": -5.84, "asymmetry": 0.0, "isotope": "115In", "quadrupole_coupling_size_MHz": 109, "highest_NQR_line_MHz": 18.2}, "Ga": {"Vzz_1e21_V_per_m2": 1.61, "asymmetry": 0.0, "isotope": "69Ga", "quadrupole_coupling_size_MHz": 6.65, "highest_NQR_line_MHz": 3.33}}}, "ground_state": {"method": "r²SCAN", "program": "dft", "energy_above_hull_meV_per_atom": 71, "magnetic_order": "none"}, "notes_on_the_results": {"notes": ["At Au1, a coarser mesh of k-points changes the gradient by 16%.", "By Löwdin's projections in the DFT code, Au1's d orbitals hold 9.58 electrons, and dxy + dx²−y² − (dxz + dyz)/2 − dz² is +0.01, with z along the axis of Vzz; Au2's d orbitals hold 9.70 electrons, and dxy + dx²−y² − (dxz + dyz)/2 − dz² is 0.00, with z along the axis of Vzz. These counts move charge from anions to cations, so they compare only between sites with like neighbours, and to about 0.03 electron. A positive imbalance makes Vzz more positive, but uneven p orbitals, which aren't counted, often outweigh it.", "The gradient at Au1 and Au2 is less sure than the known error says. Those of linear gold(I) were 11 to 38% too small, and those of square-planar gold(III) up to 1.9 mm/s off, most of all where the measured one is near zero.", "At In and Ga, a coarser mesh of k-points may change the gradient by up to a quarter, or by 0.04 × 10²¹ V/m² where it is small."]}, "run_times": {"this_property": ["r²SCAN single point with electric field gradients (7 atoms, 3,267 k-points): 85 s on 4 vCPUs (Intel Xeon).", "r²SCAN single point with electric field gradients on a coarser k-mesh as a check (7 atoms, 1,350 k-points): 46 s on 4 vCPUs (Intel Xeon).", "r²SCAN single point (7 atoms, 722 k-points): 20 s on 4 vCPUs (AMD EPYC).", "Together these used 10 vCPU-minutes."]}}